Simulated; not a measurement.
{"formula": "La6IrSn2", "space_group": "P-62m", "property": "plasma frequency and Fermi velocity", "method": {"name": "r²SCAN", "program": "The DFT code and BoltzTraP2 26.3.1", "known_error": "In our tests on 28 metals, its plasma frequencies missed the measured ones by 13% in the median and were mostly too high, most of all in the magnets Fe and FeSn, at 1.7 and 2.6 times the measured."}, "notes": ["BoltzTraP2 interpolated the bands from 737 irreducible k-points. The sums over the Fermi surface are at 300 K, without spin–orbit coupling, averaged over magnetic domains. The plasma frequency is Drude's, unscreened. All electrons are taken to have one mean free path λ, which isn't calculated. Correlations that make electrons heavier are left out.", "These are the figures of the magnetic order that is given, and can change much with that order.", "The remaining notes are on the crystal's structure and ground state.", "r²SCAN can give a metal moments that are too large, or that the real one lacks, and can choose the wrong order."], "caution": "The crystal's structure or ground state is in some doubt; see the notes after the results.", "values": {"plasma_frequency_eV": 1.29, "rms_fermi_velocity_1e5_m_per_s": 1.4, "resistivity_times_mean_free_path_1e-16_ohm_m2": 46.1, "lowest_plasma_frequency_eV": 1.2, "highest_plasma_frequency_eV": 1.46, "resistivity_times_mean_free_path_along_best_axis_1e-16_ohm_m2": 36.1, "resistivity_times_mean_free_path_along_worst_axis_1e-16_ohm_m2": 53.5}, "structure": {"cell": {"a": 8.669, "c": 4.398}, "sites": [["La", "3f", 0.4081, 0, 0], ["La", "3g", 0.7639, 0, 0.5], ["Ir", "1a", 0, 0, 0], ["Sn", "2d", "1/3", "2/3", 0.5]], "relaxed_in": "r²SCAN", "starting_structure": "a calculated one from the Alexandria database"}, "ground_state": {"method": "r²SCAN", "program": "dft", "energy_above_hull_meV_per_atom": 55, "magnetic_order": "antiferromagnetic"}, "notes_on_the_results": {"notes": ["The plasma frequency is 1.20 eV in the ab plane and 1.46 along c, with a root mean square of 1.29. On their own k-mesh, these sums have 1.04 states per eV and atom at the Fermi level.", "The resistivity times λ is 53.5 × 10⁻¹⁶ Ω m² in the ab plane and 36.1 along c, with a harmonic mean of 46.1.", "The remaining notes are on the crystal's structure and ground state.", "In its magnetic order, a distortion shifts atoms by up to 0.04 Å, which is averaged out in the structure that is given."]}, "run_times": {"this_property": ["r²SCAN single point with band energies, 8 runs (18 atoms, 198 k-points, spin-polarised): from 2.6 min (bands at 46 k-points) to 6.4 min (bands at 320 k-points) on 16 vCPUs (AMD EPYC), summing to 42 min.", "BoltzTraP2, band interpolation and Boltzmann transport, 4 runs (18 atoms): from 3 s (24 bands, 46 irreducible k-points) to 8 s (26 bands, 737 irreducible k-points) on 4 vCPUs, summing to 19 s.", "Together these used 11 vCPU-hours."]}}